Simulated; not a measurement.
{"property": "how strain changes a hop's barrier", "host": "monoclinic HfO2", "formula": "HfO2", "defect": "an interstitial As", "symbol": "As_i", "method": "Plane-wave PAW DFT, in a supercell of 144 sites with one k-point away from Γ, Gaussian smearing of 0.01 eV and no symmetry, at 0 K and without vibrations, dispersion or spin–orbit coupling. The starts are the lowest form and the highest saddle of the lowest path for long-range travel that a search with elastic bands had found in r²SCAN, without strain and with an older build. r²SCAN relaxed the atoms to 0.005 eV/Å without strain, and to 0.01 at each strain of the series. The saddle, to twice those forces, came from a minimum-mode search that tested its curvature and order once but not its ends, and was mostly followed by relaxations across that mode and our own Newton steps along it. HSE06 and PBEsol each moved the atoms again, without strain. Each method has its own lattice and elastic constants, and its cutoff's middle is 570 eV in r²SCAN, 510 eV in HSE06 and 510 eV in PBEsol. Each relaxed cell was searched for lower electronic states. A strained one starts from the unstrained structure and magnetic order, so another form may come lower under strain. Dipoles come from the stress less the perfect supercell's, averaged over the defect's own symmetry. Charged formation energies have Kumagai and Oba's correction, with r²SCAN's static permittivity and its slope in the strain. Their dipoles take the band edge's own slope, in place of the program's estimated offset. A barrier is a plain difference of energies.", "known_error": "This kind missed its check against measurements. The main methods missed five measured migration volumes, all small, by 93% of their mean size on average. Only one was in a host with a gap, germanium, where r²SCAN has the right sign but over twice the size. No saddle's anisotropy was checked. A migration volume can depend on the supercell's size, mostly in oxides and Ge. In r²SCAN a larger supercell changed 13 of 77 migration volumes by over 10% and 0.5 Å³, with a median of 19% among those. Ten of them were among the 32 in oxides, and two among the five in Ge.", "definitions": "Strain and stress are positive in tension. The conventional cell's a lies along x and its b in the plane of x and y, and tensors are listed as xx, yy, zz, yz, xz and xy. The elastic dipole is minus the formation energy's slope in the strain, with the atoms' chemical potentials fixed. The relaxation volume is that energy's slope in the pressure, where 1 Å³ is 6.24 meV/GPa. It's the crystal's change of volume at a fixed number of sites. An atom's listed neighbours are only its nearest, and may leave out bonds that are over about a tenth longer. A charged defect's values depend on where its electrons go, and have the Fermi level tied to the valence band's top unless they name the conduction band. Where a strain splits either edge, dipoles and slopes take its mean. The barrier is the saddle's energy over the lowest form's, which needn't lie beside it, and leaves out the defect's formation. The migration dipole is the saddle's less the mean over the lowest form's orientations, and a positive migration volume means that pressure raises the barrier. Under biaxial strain the crystal is a film on the named plane with a free face, and under uniaxial stress a bar along the named direction with free sides, both by linear elasticity.", "notes": ["This charge needn't be the stable one at a given Fermi level.", "Without strain, one such path runs only along one line, or any equivalent one, and the search found none as low that spreads further."], "host_crystal": {"space_group": "P2_1/c", "a_b_c_Å": {"r²SCAN": [5.113, 5.182, 5.295], "HSE06": [5.127, 5.174, 5.302], "PBEsol": [5.096, 5.177, 5.271]}, "β_in_r²SCAN_degrees": 99.5, "volume_per_atom_Å3": {"r²SCAN": 11.53, "HSE06": 11.56, "PBEsol": 11.43}, "bulk_modulus_GPa": {"r²SCAN": 195, "HSE06": 209, "PBEsol": 185}, "elastic_constants_in_r²SCAN_GPa": {"C11": 346, "C12": 180, "C13": 97, "C15": 48, "C22": 431, "C23": 173, "C25": -9, "C33": 280, "C35": 8, "C44": 96, "C46": -11, "C55": 100, "C66": 142}, "band_gap_eV": {"r²SCAN": 4.59, "HSE06": 5.72, "PBEsol": 3.97}, "gap_under_pressure_meV_per_GPa": {"r²SCAN": 5.4, "HSE06": 0.4, "PBEsol": 9.3}}, "lowest_form": {"charge": 3, "net_spin_μB": 0, "structure_in_r²SCAN": {"point_group_within_0.1_Å": "1", "in_words": "One As has 3 O at 1.74 to 1.78 Å and 1 Hf at 2.49 Å, and lies 0.84 Å from a site of Hf, which in the perfect crystal has 7 neighbours at a mean 2.15 Å. One Hf lies between the sites, with 5 O at 2.02 to 2.10 Å, 1 O at 2.35 Å and 1 As at 2.49 Å.", "nearest_atoms_Å": ["As 0.61 -0.15 -1.08", "Hf -0.61 0.15 1.08", "O -0.34 -0.70 -2.42", "O 1.94 -1.26 -1.42", "O 1.40 1.34 -1.65", "O -1.58 0.89 -0.54", "O -0.94 -1.74 0.44", "O 0.96 1.44 1.19", "O -1.76 1.66 1.96", "O -1.27 -0.72 2.88", "O 1.31 -1.15 1.47"]}, "Bader_charges_and_volumes_in_r²SCAN": "As +1.85 e and 10.1 Å³; Hf +2.54 e and 9.6 Å³; the perfect host's Hf +2.73 e and 9.8 Å³; the perfect host's O -1.36 e and 12.4 Å³", "elastic_dipole_eV": {"r²SCAN": [13.6, 29.7, 26.0, -3.0, 0.2, -1.4], "HSE06": [14.7, 29.8, 29.7, -2.6, -0.3, -1.2], "PBEsol": [11.9, 28.3, 22.6, -2.9, 0.8, -1.5]}, "relaxation_volume_Å3": {"r²SCAN": 17.3, "HSE06": 18.2, "PBEsol": 15.7}, "relaxation_volume_with_the_Fermi_level_at_the_conduction_band_Å3": {"r²SCAN": 19.9, "HSE06": 18.4, "PBEsol": 20.2}}, "saddle": {"charge": 3, "net_spin_μB": 0, "structure_in_r²SCAN": {"point_group_within_0.1_Å": "1", "in_words": "One As lies between the sites, with 3 O at 1.76 to 1.91 Å. One Hf lies between the sites, with 5 O at 1.96 to 2.14 Å and 1 O at 2.30 Å. A site of Hf, which in the perfect crystal has 7 neighbours at a mean 2.15 Å, is empty, with 6 O at 2.11 to 2.32 Å and 1 O at 2.53 Å from its middle. The host's other largest moves are O by 0.39 Å and Hf by 0.38 Å.", "nearest_atoms_Å": ["Hf 1.22 0.12 -0.83", "As -1.57 0.02 0.41", "O -1.58 -1.32 1.55", "O -3.11 0.94 0.81", "O -0.96 1.32 1.68", "O 2.14 0.95 0.68", "O 1.54 -1.76 -0.28", "O -0.25 1.50 -1.09", "O 2.38 1.64 -1.80", "O 1.89 -0.69 -2.70", "O 1.03 -0.79 2.43", "O -0.59 -1.17 -1.41", "Hf -2.49 0.31 2.94"]}, "Bader_charges_and_volumes_in_r²SCAN": "As +1.68 e and 11.1 Å³; Hf +2.62 e and 10.1 Å³", "elastic_dipole_eV": {"r²SCAN": [16.6, 37.1, 31.8, 1.6, -1.9, -0.3], "HSE06": [17.8, 37.2, 35.7, 1.1, -2.5, -0.4], "PBEsol": [13.9, 35.8, 28.6, 2.2, -0.8, -0.3]}, "relaxation_volume_Å3": {"r²SCAN": 21.6, "HSE06": 22.4, "PBEsol": 19.9}, "relaxation_volume_with_the_Fermi_level_at_the_conduction_band_Å3": {"r²SCAN": 24.2, "HSE06": 22.6, "PBEsol": 24.4}}, "hop": {"largest_moves_between_its_ends": "As by (-2.3, -0.1, -1.4) Å", "barrier_eV": {"r²SCAN": 3.32, "HSE06": 3.4, "PBEsol": 3.03}, "migration_dipole_eV": {"r²SCAN": [3.0, 7.4, 5.8, 1.6, -2.1, -0.3], "HSE06": [3.2, 7.4, 6.0, 1.1, -2.2, -0.4], "PBEsol": [2.0, 7.5, 6.0, 2.2, -1.6, -0.3]}, "migration_volume_Å3": {"r²SCAN": 4.3, "HSE06": 4.2, "PBEsol": 4.2}, "slopes_of_the_barrier": {"meV_per_%_of_biaxial_strain": {"(0 0 1)": {"r²SCAN": -56, "HSE06": -58, "PBEsol": -43}}, "meV_per_%_of_strain_under_uniaxial_stress": {"[1 0 0]": {"r²SCAN": -6, "HSE06": -6, "PBEsol": 6}}}, "classical_rates_with_an_assumed_prefactor_of_1e13_per_s": {"at_400_°C": {"log10_of_hops_per_s": {"r²SCAN": -11.9, "HSE06": -12.4, "PBEsol": -9.7}, "factor_at_1_GPa_of_pressure": {"r²SCAN": 0.63, "HSE06": 0.64, "PBEsol": 0.64}, "range_of_the_methods_in_decades": 2.7}, "at_1000_°C": {"log10_of_hops_per_s": {"r²SCAN": -0.1, "HSE06": -0.4, "PBEsol": 1.0}, "factor_at_1_GPa_of_pressure": {"r²SCAN": 0.78, "HSE06": 0.79, "PBEsol": 0.79}, "range_of_the_methods_in_decades": 1.4}}}, "agreement_of_the_methods": "Each of the defect's volumes and slopes has 3 methods. Of the 6 that aren't close to zero, they agree on every sign, and their range is a median 10% of the largest size.", "series_in_r²SCAN": {"hydrostatic_pressure": {"volume_change_%": [-1.5, 0.0, 1.5], "pressure_GPa": [2.81, 0.0, -3.03], "lowest_form": {"mean_distance_from_As_to_its_3_nearest_O_Å": [1.759, 1.761, 1.763]}, "saddle": {"mean_distance_from_As_to_its_3_nearest_O_Å": [1.832, 1.836, 1.839]}, "barrier_eV": [3.397, 3.321, 3.242]}, "biaxial_strain_on_(0 0 1)": {"strain_%": [-2.0, -1.0, 0.0, 1.0, 2.0], "stress_GPa": [-8.93, -4.41, 0.0, 4.25, 8.31], "volume_change_per_unit_strain": 1.05, "lowest_form": {"mean_distance_from_As_to_its_3_nearest_O_Å": [1.755, 1.758, 1.761, 1.764, 1.767]}, "saddle": {"mean_distance_from_As_to_its_3_nearest_O_Å": [1.868, 1.853, 1.836, 1.827, 1.826]}, "barrier_eV": [3.357, 3.362, 3.321, 3.258, 3.181]}, "uniaxial_stress_along_[1 0 0]": {"strain_%": [-1.0, 0.0, 1.0], "stress_GPa": [-2.36, 0.0, 2.48], "volume_change_per_unit_strain": 0.52, "lowest_form": {"mean_distance_from_As_to_its_3_nearest_O_Å": [1.761, 1.761, 1.761]}, "saddle": {"mean_distance_from_As_to_its_3_nearest_O_Å": [1.846, 1.836, 1.829]}, "barrier_eV": [3.326, 3.321, 3.314]}}, "run_times": ["r²SCAN relaxation and search for lower states of the perfect supercell, in the DFT code (144 atoms): 178 s on 16 vCPUs (AMD EPYC).", "r²SCAN relaxation and search for lower states, in the DFT code (145 atoms): 269 s on 16 vCPUs (AMD EPYC).", "r²SCAN relaxations and searches for lower states under strain of the perfect supercell, in the DFT code, 3 runs (144 atoms): 237 to 475 s each on 16 vCPUs (AMD EPYC).", "r²SCAN relaxations and searches for lower states under strain, in the DFT code (145 atoms): 1,712 s on 16 vCPUs (AMD EPYC).", "r²SCAN saddle search and search for lower states, in the DFT code (145 atoms): 945 s on 16 vCPUs (Intel Xeon).", "r²SCAN saddle searches and searches for lower states under strain, in the DFT code (145 atoms): 4,033 s on 16 vCPUs (AMD EPYC).", "HSE06 relaxation and search for lower states of the perfect supercell, in the DFT code (144 atoms): 42 s on one H200.", "HSE06 relaxation and search for lower states, in the DFT code (145 atoms): 44 s on one H200.", "HSE06 saddle search and search for lower states, in the DFT code (145 atoms): 54 s on one H200.", "PBEsol relaxation and search for lower states of the perfect supercell, in the DFT code (144 atoms): 105 s on 8 vCPUs (AMD EPYC).", "PBEsol relaxation and search for lower states, in the DFT code (145 atoms): 269 s on 8 vCPUs (AMD EPYC).", "PBEsol saddle search and search for lower states, in the DFT code (145 atoms): 1,209 s on 8 vCPUs (AMD EPYC)."]}